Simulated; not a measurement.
{"formula": "Sr2TiVO6", "space_group": "C2/m", "property": "magnetic ground state among collinear orders", "method": {"name": "r²SCAN+U (U = 1.4 eV on Ti and 1 eV on V)", "program": "dft", "known_error": "On oxides and halides with a U in our tests, it told rightly whether a magnet has a net moment or is an antiferromagnet in 158 of 184, missed measured ordered moments by 0.3 μB on average, and gave an order to 10 of 11 that really have none. Its competing phases and elements may have used any of our builds. Put on one zero, their energies agreed within 0.13 meV per atom in nine of ten, but about one magnetic run in fifty ended in another state."}, "notes": ["The moments are spins alone, and a site's is that within a sphere whose radius is about 0.4 of its atom's shortest bond.", "A U can give moments to a compound with one d electron that really has none, as it does the metal SrVO₃, and VO₂, whose ions really pair.", "With a U, an order of the d orbitals can distort a crystal far more than it really does."], "caution": "Some of these results are doubtful; see the notes after them.", "values": {"magnetic_order": "antiferromagnetic", "kind_of_order_is_decided_in_this_method": true, "net_moment_μB_per_formula_unit": 0.0, "site_moments_μB": {"V": [0.77, -0.77]}, "list_of_orders": [{"order": "parallel spins", "energy_meV_per_magnetic_atom": 0}, {"order": "the ground state's order (spins opposed in 1/3 of the V–V pairs at 5.47 Å and 2/3 at 5.51 Å)", "energy_meV_per_magnetic_atom": 2.2}, {"order": "spins opposed in 1/3 of the V–V pairs at 5.47 Å and 1/3 at 5.51 Å", "energy_meV_per_magnetic_atom": 2.9}, {"order": "spins opposed in all of the V–V pairs at 5.47 Å and none at 5.51 Å", "energy_meV_per_magnetic_atom": 7.4}]}, "structure": {"cell": {"a": 9.515, "b": 5.499, "c": 5.451, "beta": 124.85}, "sites": [["Sr", "4i", 0.2503, 0, 0.7503], ["Ti", "2a", 0, 0, 0], ["V", "2d", 0, 0.5, 0.5], ["O", "4i", 0.2493, 0, 0.2552], ["O", "8j", 0.0031, 0.2519, 0.749]], "relaxed_in": "r²SCAN+U (U = 1.4 eV on Ti and 1 eV on V)", "starting_structure": "a calculated one from the Alexandria database"}, "ground_state": {"method": "r²SCAN+U", "program": "dft", "energy_above_hull_meV_per_atom": 9}, "notes_on_the_results": {"notes": ["By their coarse meshes of k-points, the list's energies can be several meV off.", "The crystal's structure is within 0.1 Å of space group Fm-3m.", "The crystal's relaxation began in space group Fm-3m with 10 atoms in the primitive cell, and didn't keep that symmetry.", "Spins are opposed in all of the V–V pairs at 5.45 Å and in 2/5 at 5.50 Å. The spins form alternating (001) layers, 4.5 Å apart. In the usual cubic axes of the undistorted crystal, they are (111) layers.", "This is the lowest state found from six collinear starts. The list's distances and energies, per V, are from rougher runs with fewer k-points, on the structure relaxed from parallel spins. With the two compared states relaxed and with the full k-points, this state lies 4.8 meV per V below parallel spins. The list leaves out further states, from +8.3 up.", "The electrons with a U may settle in several states, and this is the lowest that a search found in this cell. The orbitals with a U have less symmetry than the starting structure, and the atoms were free to follow. A run that starts from free atoms' orbitals, with high parallel spins, ends instead in a metal. That lies 12 meV per atom above the lowest state that a search of the orbitals finds, with both on a starting guess that a learned potential had relaxed and DFT hadn't."]}}